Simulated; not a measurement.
{"formula": "BaScSb", "space_group": "P4/nmm", "property": "optical response and colour of a metal", "method": {"name": "r²SCAN+rVV10", "program": "dft", "known_error": "In our tests on 21 metals, its reflectance near 633 nm missed the measured one by 4 percentage points in the median, but by 19 to 28 in copper, TiN and AuAl₂, and in an earlier test by 38 in VN."}, "notes": ["The spectrum is that of independent particles, without local fields or spin–orbit coupling. The free electrons' damping isn't calculated, but taken as 0.1 eV. The transitions between bands are smeared by 0.1 eV, and their lifetimes, which would smooth peaks and dips, are left out.", "A reflectance is a flat surface's at normal incidence, and the colour is that of its mirror reflection in daylight. They and ε are means over polarisations. The film is free-standing and has that mean ε, and the sunlight is AM1.5G. The sphere is far smaller than the wavelength, and a value for a range is a mean over photon energy. The dip is the lowest clear local minimum from 390 to 750 nm, and its place is only rough.", "These are the figures of the magnetic order that is given, and can change much with that order. The plasma energy and colour can be far off if the moments are false.", "The lowest plasmon is taken as the first energy at which ε₁ rises through zero with an ε₂ under 2, or under 5 if that zero is sharp. The strongest peak of energy loss can lie far higher. Over 8 eV ε₁ often grazes zero, so the plasmon can be many eV wide, and another zero could have counted. Its energy hasn't been tested against measurement.", "The remaining notes are on the crystal's structure and ground state.", "r²SCAN+rVV10 can give a metal moments that are too large, or that the real one lacks, and can choose the wrong order."], "values": {"unscreened_plasma_energy_of_free_electrons_eV": 1.81, "least_unscreened_plasma_energy_over_polarisations_eV": 1.69, "polarisation_of_plasmon_and_onset": "none, as they are those of the mean ε", "lowest_plasmon_eV": 10.93, "interband_onset_eV": null, "reflectance_percent": {"450 nm": 33, "550 nm": 26, "633 nm": 28, "650 nm": 28}, "permittivity_at_633_nm": {"ε1": 5.6, "ε2": 6.3}, "dip_in_reflectance": {"wavelength_nm": 580, "reflectance_percent": 25}, "interband_ε2": {"0.5 eV": 19, "0.75 eV": 15, "1 eV": 13, "1.25 eV": 9.0, "1.5 eV": 6.0, "2 eV": 6.1, "3 eV": 9.9, "5 eV": 7.0}, "colour_CIELAB": {"L*": 58, "a*": 5, "b*": -9, "C*": 10}, "sunlight_absorbed_by_an_opaque_piece_percent": 67, "daylight_through_a_10_nm_film_percent": 57, "width_of_hyperbolic_range_eV": 0.0, "absorption_of_a_small_sphere_in_water_um2_per_um3": {"400 to 700 nm": 10, "700 to 1350 nm": 9.3}, "mean_interband_ε2_from_800_to_2500_nm": 12}, "structure": {"origin_choice": 2, "cell": {"a": 4.707, "c": 8.842}, "sites": [["Ba", "2c", 0.25, 0.25, 0.3537], ["Sc", "2a", 0.75, 0.25, 0], ["Sb", "2c", 0.25, 0.25, 0.782]], "relaxed_in": "r²SCAN+rVV10", "starting_structure": "a calculated one from the Alexandria database"}, "ground_state": {"method": "r²SCAN+rVV10", "program": "dft", "energy_above_hull_meV_per_atom": 62, "magnetic_order": "ferromagnetic"}, "notes_on_the_results": {"notes": ["The free electrons' plasma energy is 1.81 eV (1.9 across c and 1.7 along c). The mean ε₁ first rises through zero at 0.42 eV, but with an ε₂ of 23 that is too damped to count as a plasmon. The lowest zero that is sharp, or has little loss, is the plasmon at 10.93 eV.", "Up to 8 eV, the mean ε₂ of the transitions between bands has a local peak of 11 at 3.6 eV. It is already over 1 at 0.3 eV, the lowest energy that is looked at, so no onset is given. A clear window, in which it stays under 1 just above the plasmon, is looked for only where the plasmon lies under 5 eV.", "At 633 nm, by axis, ε is 6.6 + 7.5i across c and 3.8 + 4.0i along c. Depending on the polarisation, it reflects 31% across c and 20% along c, a contrast of 11 points.", "Between 0.5 and 5 eV, a small sphere of it in water absorbs with its most prominent peak at 1.40 eV, where its cross-section for each volume is 12 μm² per μm³ and ε is −0.67 + 7.1i for the polarisation that absorbs most. By 5 eV that cross-section has risen further, to 62. The sphere's plasmon needs ε₁ near −3.5 and a small ε₂.", "From 4.53 eV to 5.54 eV, ε₁ is negative for one polarisation and positive for another, and that is the widest of several such stretches. But to count as hyperbolic it has to be larger in size than ε₂ in both, and no such range is 0.05 eV wide. Within that stretch it comes nearest at 5.00 eV, where ε is −1.1 + 6.8i across c and 1.9 + 7.4i along c."]}, "run_times": {"this_property": ["r²SCAN+rVV10 single point with independent-particle optics (6 atoms, 512 k-points, 113 bands, k·p interpolation between the k-points, spin-polarised): 43 s on 16 vCPUs (AMD EPYC)."]}}